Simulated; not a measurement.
{"formula": "Mn2PtGe", "space_group": "P4/mmm", "property": "magnetic moments under pressure", "method": {"name": "r²SCAN, from cells of slightly less and more volume with the shape and atoms relaxed, at 0 K", "program": "dft", "known_error": "In our tests of r²SCAN on three strongly magnetic metals, the net moment's fall with pressure was within 12% of the measured one in two of them, but three times too small in YFe₂, and in 29 crystals whose d ln m/d ln V was 1 or more, another meta-GGA found no magnetic order in half, and typically differed by a factor of two in the rest."}, "notes": ["r²SCAN can give V, Cr or Mn moments that are too large, or that the real metal lacks, and may then make it far too soft. In one test, on ten metals in which a third or more of the atoms were of those elements and had at least 1 μB, three bulk moduli were 24 to 43% below the measured ones, and the rest within 18%.", "The values leave out spin–orbit coupling.", "The remaining notes are on the crystal's structure and ground state.", "r²SCAN can give a metal moments that are too large, or that the real one lacks, and can choose the wrong order.", "r²SCAN's large moments on Mn made several metals' volumes over 5% too large in our tests."], "caution": "The crystal's structure or ground state is in some doubt; see the notes after the results.", "structure": {"cell": {"a": 3.952, "c": 3.777}, "sites": [["Mn", "2e", 0, 0.5, 0.5], ["Pt", "1a", 0, 0, 0], ["Ge", "1c", 0.5, 0.5, 0]], "relaxed_in": "r²SCAN", "starting_structure": "a calculated one from the Alexandria database"}, "values": {"log_moment_slope_with_log_volume": 0.57, "hydrostatic_bulk_modulus_GPa": 131}, "ground_state": {"method": "r²SCAN", "program": "dft", "energy_above_hull_meV_per_atom": 10, "magnetic_order": "antiferromagnetic"}, "notes_on_the_results": {"notes": ["With 2% less and more volume (steps of 0.02 in ln V), and the shape and atoms relaxed, in the same magnetic order, the pressure changes by +2.74 and −2.50 GPa, which is a bulk modulus of 131 GPa. Each 1% of volume changes a by 0.38% and c by 0.24%.", "The integral of the spin density's size, which is 2.10 μB per atom, changes by −1.16% when squeezed and by +1.10% when stretched, so d ln m/d ln V is 0.57.", "The remaining notes are on the crystal's structure and ground state.", "In its magnetic order, a distortion shifts atoms by up to 0.02 Å, which is averaged out in the structure that is given."]}, "run_times": {"this_property": ["r²SCAN relaxation in a fixed cell, 5 runs (16 atoms, 400 k-points, spin-polarised): from 27 s (1 step) to 65 s (3 steps) on 16 vCPUs (Intel Xeon), summing to 3.8 min."]}}